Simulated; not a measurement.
{"formula": "Sr6In2O", "space_group": "Fm-3m", "property": "relaxed structure and formation energy", "method": {"name": "r²SCAN", "program": "dft", "known_error": "On alloys and other crystals with few anions or none in our tests, it missed measured formation enthalpies by 0.05 eV per atom and volumes by 1.5% on average. Its competing phases and elements may have used one too. Put on one zero, their energies agreed within 0.13 meV per atom in nine of ten, but about one magnetic run in fifty ended in another state."}, "notes": ["A learned potential took the relaxation's first steps, and DFT finished it. No distortion of lower symmetry was looked for, except any that an order of spins or orbitals brings, so the crystal may be unstable against one.", "The hull is built from a list of measured and predicted phases of these elements, in the same method. Most of those were relaxed by a learned potential and then loosely by DFT, which in a few left the potential's cell as it was.", "The states at the Fermi level are averaged over about 0.1 eV.", "No start had opposed spins.", "Our list of phases has no other structure of this formula, so none was compared.", "r²SCAN can give a metal moments that are too large, or that the real one lacks, and can choose the wrong order."], "structure": {"cell": {"a": 10.653}, "sites": [["Sr", "24e", 0.2403, 0, 0], ["In", "8c", 0.25, 0.25, 0.25], ["O", "4a", 0, 0, 0]], "relaxed_in": "r²SCAN", "before_relaxation": {"source": "a calculated one from the Alexandria database", "space_group": "Fm-3m", "cell": {"a": 10.73}, "sites": [["Sr", "24e", 0.2411, 0, 0], ["In", "8c", 0.25, 0.25, 0.25], ["O", "4a", 0, 0, 0]]}}, "values": {"formation_energy_eV_per_atom": -0.913, "energy_above_hull_meV_per_atom": 53, "cohesive_energy_eV_per_atom": 2.96, "band_gap_eV": 0.0, "states_at_fermi_level_per_eV_per_atom": 0.7, "unenhanced_sommerfeld_coefficient_mJ_per_K2_per_mol_of_atoms": 1.64, "density_g_per_cm3": 4.24, "volume_Å3_per_atom": 33.58, "magnetic_order": "ferromagnetic", "kind_of_order_is_decided_in_this_method": false, "net_moment_μB_per_formula_unit": 1.34, "dimensions_of_bonding": 3, "is_polar": false, "nearest_neighbours_Å": {"Sr–O": 2.56, "Sr–In": 3.77}, "neighbours": {"Sr": "1 O at 2.56 Å, 4 Sr at 3.62 Å and 4 In at 3.77 Å", "In": "12 Sr at 3.77 Å [cuboctahedron]", "O": "6 Sr at 2.56 Å [OSr₆ octahedron]"}, "lowest_mixture_of_other_formulas": [{"formula": "Sr28In11", "space_group": "Imm2", "share_of_atoms": 0.722, "formation_energy_eV_per_atom": -0.388, "structure_is_from": "the Materials Project"}, {"formula": "SrO", "space_group": "Fm-3m", "share_of_atoms": 0.185, "formation_energy_eV_per_atom": -2.976, "structure_is_from": "the Materials Project"}, {"formula": "Sr3InO", "space_group": "Pm-3m", "share_of_atoms": 0.093, "formation_energy_eV_per_atom": -1.462, "structure_is_from": "OQMD"}], "energy_above_that_mixture_meV_per_atom": 53}, "notes_on_the_results": {"notes": ["The formation energy is relative to fcc Sr (ferromagnetic in r²SCAN, unlike the real metal; the moments lower it by about 8 meV per atom), tetragonal In and O₂ molecules.", "The relaxed crystal is itself among the listed phases, one from Alexandria."]}, "run_times": {"relaxation_and_ground_state": ["The learned potential PET-MAD, first guess at the structure, which DFT may not use (9 atoms): 14 s on 4 vCPUs (AMD EPYC).", "r²SCAN single point, 6 runs (9 atoms): from 5 s (5×5×5 k-mesh, light settings) to 22 s (7×7×7 k-mesh, spin-polarised) on 4 vCPUs (AMD EPYC), summing to 70 s.", "r²SCAN relaxation (9 atoms, 5×5×5 k-mesh, spin-polarised, 5 steps): 8 s on 16 vCPUs (AMD EPYC).", "r²SCAN relaxation (9 atoms, 5×5×5 k-mesh, 4 steps): 9 s on 4 vCPUs (AMD EPYC).", "r²SCAN single point with band energies (9 atoms, 7×7×7 k-mesh, bands at 47 k-points, spin-polarised): 16 s on 16 vCPUs (AMD EPYC).", "Together these used 13 vCPU-minutes."]}}